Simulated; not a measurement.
{"formula": "Ag2SeF6", "space_group": "P4_2/mnm", "property": "band gap under pressure", "method": {"name": "r²SCAN, from cells of slightly less and more volume with the shape and atoms relaxed, at 0 K", "program": "dft", "known_error": "In our tests of r²SCAN on nine mostly stiff crystals without moments, the gap's dE/d ln V was on average 1.0 eV from the measured one and its dE/dP 7 meV per GPa, though a soft crystal's error per GPa can be many times that."}, "notes": ["The remaining notes are on the crystal's structure and ground state.", "r²SCAN puts Cu's and Ag's filled d levels too high, so such a compound's gap is typically 1 to 2 eV too narrow, and can close."], "caution": "Some of these results are doubtful; see the notes after them.", "structure": {"cell": {"a": 5.258, "c": 10.411}, "sites": [["Ag", "4e", 0, 0, 0.3397], ["Se", "2a", 0, 0, 0], ["F", "4f", 0.2612, 0.2612, 0], ["F", "8j", 0.3211, 0.3211, 0.3626]], "relaxed_in": "r²SCAN", "starting_structure": "a calculated one from the Open Quantum Materials Database"}, "values": {"gap_slope_with_pressure_meV_per_GPa": -33.6, "gap_slope_with_log_volume_eV": 1.65, "least_direct_gap_slope_with_log_volume_eV": null, "hydrostatic_bulk_modulus_GPa": 49.2}, "ground_state": {"method": "r²SCAN", "program": "dft", "energy_above_hull_meV_per_atom": 63, "band_gap_eV": 3.01, "magnetic_order": "none"}, "notes_on_the_results": {"notes": ["With 2% less and more volume (steps of 0.02 in ln V), and the shape and atoms relaxed, the pressure changes by +1.03 and −0.93 GPa, which is a bulk modulus of 49.2 GPa. Each 1% of volume changes a by 0.53% and c by −0.06%.", "The r²SCAN gap changes by −37 meV when squeezed and by +29 meV when stretched, so dE/d ln V is 1.65 eV and dE/dP is −33.6 meV per GPa.", "The least direct gap changes by −10 meV when squeezed and by −2 meV when stretched. Those make no single slope. The squeezed side alone gives a dE/d ln V of 0.50 eV and the stretched side −0.12, and neither counts as a result.", "Its elastic constants didn't settle whether the structure is mechanically stable, and these results are for it with its symmetry kept."]}, "run_times": {"this_property": ["r²SCAN relaxation in a fixed cell, 7 runs (18 atoms, 128 k-points): from 7 s (3 steps) to 15 s (4 steps) on 16 vCPUs (AMD EPYC), summing to 68 s.", "r²SCAN single point with band energies, 3 runs (18 atoms, 36 k-points, bands at 17 k-points): 7 to 16 s each on 4 vCPUs, summing to 38 s.", "Together these used 21 vCPU-minutes."]}}